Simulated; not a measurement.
{"formula": "YAu2Al3", "space_group": "C2/m", "property": "orbital make-up of the electronic states", "method": {"name": "r²SCAN, with Löwdin's projections of the states", "program": "our DFT code", "known_error": "In our tests on 61 crystals, our DFT code and VASP agreed within 0.05 eV on a centre and 1 point on a share nine times in ten, but another choice of orbitals often changes a share by 10 to 60% of itself, and typically moves a centre by 0.1 eV, or by 0.3 for an early metal's d and 0.7 for a metal's p."}, "notes": ["Our DFT code projects the states on free atoms' orbitals, made orthogonal by Löwdin's method, and our own script averages over energy, so counts and shares are approximate.", "A shell's centre is the mean energy of the middle 80% of its filled states, over all its element's atoms, and its marks are the means around their 10% and 90% points. Its count includes its share of the bonds, so a formally empty shell has one too.", "Energies are from the Fermi level, and states are counted down to −12 eV, or −17 for Y 4d and Al 3p. A shell may have gaps between its marks, so its centre is a mean and needn't be a level. Weight in a distant band can pull a mark far out, and the centre too.", "Densities of states are of both spins, and are converged to about 5%, except beside narrow peaks and in dips. Those at the Fermi level are averaged over about 0.1 eV, so beside a steep edge they take in its tail.", "The rest of the states lies in shells that aren't named, such as most elements' outer s, or in no orbital, as between the atoms. Most metals' empty p shells aren't projected on, so their neighbours' counts and shares take in part of that weight.", "The d shell of Y is wide enough to take in part of the neighbours' states, so its weight in the filled states and at the Fermi level can be too high.", "These states are calculated without spin–orbit coupling, which would split Au 5d."], "values": {"filled_shells": {"Y 4d": {"electrons_per_atom": 2.1, "centre_eV": -2.39, "lower_mark_eV": -6.6, "upper_mark_eV": -0.3}, "Au 5d": {"electrons_per_atom": 9.5, "centre_eV": -5.91, "lower_mark_eV": -7.1, "upper_mark_eV": -4.6}, "Al 3p": {"electrons_per_atom": 2.4, "centre_eV": -3.76, "lower_mark_eV": -8.1, "upper_mark_eV": -0.7}}, "states_at_the_fermi_level_per_eV_per_atom": 0.3, "mean_states_per_eV_per_atom_in_ranges_from_the_fermi_level": {"−1.5 to 0 eV": 0.41, "−0.3 to 0 eV": 0.33, "0 to 0.3 eV": 0.28, "0 to 1.5 eV": 0.27}, "shares_at_the_fermi_level_percent": {"Al 3p": 39, "Y 4d": 36, "Au 5d": 7, "the rest": 18}, "states_at_the_fermi_level_per_eV_per_atom_of_its_element": {"Y 4d": 0.65, "Au 5d": 0.067, "Al 3p": 0.24}}, "structure": {"cell": {"a": 16.737, "b": 4.176, "c": 10.121, "beta": 105.92}, "sites": [["Y", "2a", 0, 0, 0], ["Y", "4i", 0.156, 0, 0.7051], ["Au", "4i", 0.1991, 0, 0.1201], ["Au", "4i", 0.3553, 0, 0.5392], ["Au", "4i", 0.4749, 0, 0.218], ["Al", "2d", 0, 0.5, 0.5], ["Al", "4i", 0.0428, 0, 0.3583], ["Al", "4i", 0.2132, 0, 0.3798], ["Al", "4i", 0.3331, 0, 0.0416], ["Al", "4i", 0.3722, 0, 0.802]], "relaxed_in": "r²SCAN", "starting_structure": "a calculated one from the Alexandria database"}, "ground_state": {"method": "r²SCAN", "program": "our DFT code", "energy_above_hull_meV_per_atom": 22, "magnetic_order": "none"}, "notes_on_the_results": {"notes": ["Within 1.5 eV of the Fermi level the density of states, per eV and atom and averaged over about 0.1 eV, is highest (0.48) at −1.30 eV. Within 1.5 eV of the Fermi level it is lowest (0.21) at +1.10 eV."]}, "run_times": {"this_property": ["Our DFT code, r²SCAN single point with density of states (18 atoms, 324 k-points, 1,792-point k-mesh for the density of states): 2.1 min on 16 vCPUs (AMD EPYC)."]}}